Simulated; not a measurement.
{"formula": "La3PS6", "space_group": "Cmc2_1", "property": "refractive index and optical absorption", "method": {"name": "r²SCAN+rVV10 by independent particles, moved to HSE06's gap, without excitons, local fields, phonons or spin–orbit coupling", "program": "dft", "known_error": "In our tests on 54 crystals with direct gaps over 1.2 eV, it missed the refractive index measured below the gap by 3% on average, while Abbe numbers were about a quarter too high, and absorption near the edge was often only half the measured."}, "notes": ["r²SCAN+rVV10 misplaces the f levels of La, so the transitions from or to them are unreliable.", "The onsets share the error of HSE06's gap. In our tests on 150 semiconductors to which it gave 1 to 4 eV, HSE06 missed the measured gap by 0.3 eV on average, and was up to about 1 eV too narrow in ionic ones.", "Coordinates of k are in the reciprocal axes of the conventional cell.", "The remaining notes are on the crystal's structure and ground state.", "The gap in r²SCAN+rVV10 is typically 20 to 30% too narrow, by our tests."], "structure": {"cell": {"a": 10.975, "b": 13.495, "c": 7.263}, "sites": [["La", "4a", 0, 0.1037, 0], ["La", "8b", 0.1888, 0.3972, 0.0626], ["P", "4a", 0, 0.3225, 0.6488], ["S", "4a", 0, 0.281, 0.2038], ["S", "4a", 0, 0.4664, 0.7911], ["S", "8b", 0.153, 0.2478, 0.7661], ["S", "8b", 0.1618, 0.0193, 0.2818]], "relaxed_in": "r²SCAN+rVV10", "starting_structure": "a calculated one from the Alexandria database"}, "values": {"refractive_index_at_long_wavelengths": 2.44, "electronic_permittivity": 5.97, "refractive_index_at_589_nm": 2.62, "refractive_index_at_589_nm_by_polarisation": {"along a": 2.63, "along b": 2.63, "along c": 2.59}, "birefringence_at_long_wavelengths": 0.054, "birefringence_at_589_nm": 0.038, "abbe_number": null, "onset_of_direct_absorption_at_1_per_μm_eV": 2.78, "onset_above_band_gap_eV": 0.11, "onset_of_direct_absorption_at_10_per_μm_eV": 3.15, "direct_absorption_at_589_nm_per_μm": 0, "efficiency_of_an_ideal_solar_cell_0.5_μm_thick_by_direct_absorption_percent": 7.3}, "ground_state": {"method": "r²SCAN+rVV10", "program": "dft", "energy_above_hull_meV_per_atom": 111, "magnetic_order": "none"}, "notes_on_the_results": {"notes": ["Every transition is moved up by 0.59 eV, which makes the least direct gap 2.72 eV, as in HSE06. The band gap in HSE06 is 2.67 eV, and without phonons nothing is absorbed between the two.", "The transition across r²SCAN+rVV10's least direct gap, at a point near k = (0, 0.97, 0.33), is weak: its Kane energy 2|p|²/m is 0.10 eV, as a mean over polarisations (0.00 along a, 0.30 along b and 0.00 along c). The first transition at that point whose mean Kane energy is 1 eV or more lies 1.59 eV higher.", "Some polarisation reaches 1 per μm at 2.74 eV, and at 2.84 eV all of them do, a spread of 0.09 eV. By axis, it is first reached at 2.84 eV along a, 2.74 eV along b and 2.77 eV along c.", "Up to 10 eV, the mean ε₂, smoothed by 0.1 eV, has peaks of 7.7 at 5.0 eV and 7.6 at 7.7 eV.", "The mean index rises by 0.1776 from 656 to 486 nm, for an Abbe number of 9.1, which doesn't count, since the crystal absorbs at or near those wavelengths.", "Sunlight (AM1.5G) offers 4.3 mA/cm² above the band gap of 2.67 eV, of which a film 500 nm thick on a mirror, with no reflection at its front, absorbs 3.4 by direct transitions. With only the radiative loss of a perfect absorber with that gap, a film's efficiency would be 7.3%."]}, "run_times": {"this_property": ["HSE06 single point with band energies (20 atoms, 36 k-points, bands at 7 k-points): 42 s on 32 vCPUs (AMD EPYC).", "r²SCAN+rVV10 single point with independent-particle optics (20 atoms, 36 k-points, 243 bands, k·p interpolation between the k-points): 2.8 min on 4 vCPUs (AMD EPYC).", "r²SCAN+rVV10 single point with independent-particle optics (20 atoms, 36 k-points, 1 k-point for the optics, 108 empty bands): 82 s on 4 vCPUs (AMD EPYC).", "Together these used 39 vCPU-minutes."]}}